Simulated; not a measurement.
{"formula": "Pd", "space_group": "Fm-3m", "property": "orbital make-up of the electronic states", "method": {"name": "r²SCAN, with Löwdin's projections of the states", "program": "our DFT code", "known_error": "In our tests on 61 crystals, our DFT code and VASP agreed within 0.05 eV on a centre and 1 point on a share nine times in ten, but another choice of orbitals often changes a share by 10 to 60% of itself, and typically moves a centre by 0.1 eV, or by 0.3 for an early metal's d and 0.7 for a metal's p."}, "notes": ["Our DFT code projects the states on free atoms' orbitals, made orthogonal by Löwdin's method, and our own script averages over energy, so counts and shares are approximate.", "A shell's centre is the mean energy of the middle 80% of its filled states, over all its element's atoms, and its marks are the means around their 10% and 90% points. Its count includes its share of the bonds, so a formally empty shell has one too.", "Energies are from the Fermi level, and states are counted down to −12 eV. A shell may have gaps between its marks, so its centre is a mean and needn't be a level. Weight in a distant band can pull a mark far out, and the centre too.", "Densities of states are of both spins, and are converged to about 5%, except beside narrow peaks and in dips. Those at the Fermi level are averaged over about 0.1 eV, so beside a steep edge they take in its tail.", "The rest of the states lies in shells that aren't named, such as most elements' outer s, or in no orbital, as between the atoms. Most metals' empty p shells aren't projected on, so their neighbours' counts and shares take in part of that weight."], "caution": "The crystal's structure or ground state is in some doubt; see the notes after the results.", "values": {"filled_shells": {"Pd 4d": {"electrons_per_atom": 9.2, "centre_eV": -2.6, "lower_mark_eV": -4.7, "upper_mark_eV": -0.6}}, "states_at_the_fermi_level_per_eV_per_atom": 1.38, "mean_states_per_eV_per_atom_in_ranges_from_the_fermi_level": {"−1.5 to 0 eV": 1.78, "−0.3 to 0 eV": 1.44, "0 to 0.3 eV": 1.21, "0 to 1.5 eV": 0.47}, "shares_at_the_fermi_level_percent": {"Pd 4d": 95, "the rest": 5}, "states_at_the_fermi_level_per_eV_per_atom_of_its_element": {"Pd 4d": 1.3}}, "structure": {"cell": {"a": 3.912}, "sites": [["Pd", "4a", 0, 0, 0]], "relaxed_in": "r²SCAN", "starting_structure": "a measured one from the Crystallography Open Database"}, "ground_state": {"method": "r²SCAN", "program": "our DFT code", "energy_above_hull_meV_per_atom": 0, "magnetic_order": "ferromagnetic"}, "notes_on_the_results": {"notes": ["Within 1.5 eV of the Fermi level the density of states, per eV and atom and averaged over about 0.1 eV, is highest (2.26) at −0.45 eV. Within 1.5 eV of the Fermi level it is lowest (0.21) at +0.75 eV.", "The remaining notes are on the crystal's structure and ground state.", "Learned potentials relaxed some other structures of this formula and put them higher, and DFT didn't calculate them, so one may still be lower.", "DFT often gives a metal weak moments that the real one lacks, so this one's may not be real."]}, "run_times": {"this_property": ["Our DFT code, r²SCAN single point with density of states (1 atom, 16×16×16 k-mesh, 29×29×29 k-mesh for the density of states, spin-polarised): 7 s on 4 vCPUs (AMD EPYC)."]}}